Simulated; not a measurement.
{"formula": "Y2Zn2Si3", "space_group": "Cmcm", "property": "Bader charges", "method": {"name": "r²SCAN, with Bader's analysis of the density", "program": "our DFT code", "known_error": "In our tests on over 100 crystals, our DFT code's and VASP's mean charges of an element differed by 0.01 e in the median, and by about 0.3 e at most, in perchlorates, where our DFT code's match a calculation with all the electrons."}, "notes": ["Sites are numbered by element in the order of the structure's list, and are given only where an element's atoms differ by 0.05 e or more.", "A Bader charge is not an oxidation state: in a salt it's usually smaller, and in an alloy it also counts how the atoms share the space.", "Our own script averages the atoms' charges, and gives any maximum of the density on a bond between two like atoms of a non-metal or metalloid to those atoms.", "Electrons between the atoms, as in an electride, count as an atom's unless the density has a maximum there."], "values": {"mean_charges_e": {"Y": 1.59, "Zn": -0.15, "Si": -0.96}, "charges_of_unlike_sites_e": {"Si1": -0.91, "Si2": -0.99}, "mean_basin_volumes_Å3": {"Y": 15.6, "Zn": 15.8, "Si": 21.6}}, "structure": {"cell": {"a": 4.084, "b": 18.394, "c": 6.799}, "sites": [["Y", "4c", 0, 0.0485, 0.25], ["Y", "4c", 0, 0.843, 0.25], ["Zn", "8f", 0, 0.323, 0.5665], ["Si", "4c", 0, 0.2183, 0.25], ["Si", "8f", 0, 0.4424, 0.0771]], "relaxed_in": "r²SCAN", "starting_structure": "a calculated one from the Alexandria database"}, "ground_state": {"method": "r²SCAN", "program": "our DFT code", "energy_above_hull_meV_per_atom": 96, "magnetic_order": "none"}, "run_times": {"this_property": ["Our DFT code, r²SCAN single point with Bader charges (14 atoms, 360 k-points): 13 s on 16 vCPUs (AMD EPYC)."]}}